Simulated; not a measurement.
{"formula": "Cr0.5Zr0.5N", "space_group": "Fm-3m", "property": "random alloy", "of": {"alloy": "Cr1-xZrxN", "x": 0.5}, "method": {"name": "r²SCAN on a special quasirandom cell of 64 atoms, at 0 K and without the entropy of mixing", "program": "The DFT code, and icet 4.0 for the arrangement", "known_error": "We have no test on such alloys, and in our tests on eight alloys of two metals, the mixing energy missed the measured or fitted one by 17 meV per atom on average, and by 48 in Cu–Au."}, "notes": ["The cell's spins were started in the antiferromagnetic order that was found for CrN. No other start was tried, so a lower state may exist, and a real alloy's spins may be disordered. The mixing energy is taken from each end member's own lowest state, which for ZrN has no moments.", "In our tests on metals, r²SCAN made strong magnets' moments 14% too large on average, and gave moments to many that have no magnetic order, which can also shift a mixing energy.", "Without a U, r²SCAN's gap in a compound with moments on an open d shell can be several times too narrow, or missing.", "The distances are means over each shared site's 6 nearest atoms."], "structure": {"cell": {"a": 4.407}, "sites": [[{"Cr": 0.5, "Zr": 0.5}, "4a", 0, 0, 0], ["N", "4b", 0.5, 0.5, 0.5]], "relaxed_in": "r²SCAN", "starting_structure": "one between the relaxed CrN and ZrN, both begun in the structure of CrN, which is a measured one from the Crystallography Open Database"}, "values": {"mixing_energy_meV_per_atom": 119.5, "interaction_parameter_eV_per_shared_site": 0.956, "formation_energy_eV_per_atom": -1.28, "net_spin_moment_μB_per_atom": null, "mean_sizes_of_spin_moments_in_atomic_spheres_μB": {"Cr": 2.43}, "density_g_per_cm3": 6.64, "volume_Å3_per_atom": 10.7, "volume_above_vegards_law_percent": 3.0, "mean_nearest_neighbour_distances_Å": {"Cr–N": 2.17, "Zr–N": 2.24}}, "ground_state": {"method": "r²SCAN", "program": "dft", "energy_above_hull_meV_per_atom": 128}, "notes_on_the_results": {"notes": ["The cell has no gap in r²SCAN, so HSE06 wasn't run.", "Among measured and predicted phases the hull is of CrN (Fm-3m) and ZrN (P6_3/mmc), and lies 8 meV per atom below the end members in this structure, from which the mixing energy is taken.", "The mixing energy takes the end members on the cell's own k-points, and would be 119.1 meV per atom with them on their usual meshes. In our tests on small cells of metals, the k-points left errors of up to 4 meV per atom in the mixing energy.", "The cell's net moment of 0.15 μB per atom doesn't count as a value, since it depends on how this one arrangement shares the atoms between the two directions of spin.", "The structure is the supercell's average, in CrN's symmetry, and the atoms lie up to 0.15 Å from its sites. A learned potential took the relaxation's first steps, and DFT finished it.", "The formation energy is relative to antiferromagnetic bcc Cr, ω-Zr (lower in r²SCAN than its usual form) and N₂ molecules.", "The ZrN on the hull lies 16 meV per atom below a measured form, which is in space group Fm-3m (COD 1538058)."]}, "run_times": {"this_property": ["r²SCAN single point, 13 runs: from 2 s (2 atoms, 8×8×8 k-mesh, spin-polarised) to 16 s (8 atoms, 1,024 k-points, spin-polarised, light settings) on 4 vCPUs, summing to 96 s.", "r²SCAN single point, 2 runs (8 atoms, 1,024 k-points, spin-polarised, light settings): 7 to 9 s each on 16 vCPUs (AMD EPYC).", "r²SCAN relaxation, 6 runs (spin-polarised): from 5 s (2 atoms, 17×17×17 k-mesh, 6 steps) to 13 s (8 atoms, 256 k-points, 7 steps) on 4 vCPUs, summing to 53 s.", "r²SCAN relaxation, 2 runs (8 atoms, spin-polarised): 6 s (270 k-points, 8 steps) and 8 s (486 k-points, 7 steps) on 16 vCPUs.", "r²SCAN single point with band energies, 4 runs: from 5 s (2 atoms, 12×12×12 k-mesh, bands at 256 k-points) to 17 s (8 atoms, 864 k-points, bands at 301 k-points, spin-polarised) on 4 vCPUs, summing to 43 s.", "The learned potential PET-MAD, first guess at the structure, which DFT may not use (2 atoms): 11 s on 4 vCPUs (AMD EPYC).", "r²SCAN single point, 6 runs (2 atoms): from 3 s (7×7×7 k-mesh, spin-polarised) to 4 s (16×16×16 k-mesh) on 4 vCPUs (AMD EPYC), summing to 20 s.", "r²SCAN single point, 2 runs (spin-polarised): 13 s (8 atoms, 1,024 k-points) and 11 min (64 atoms, 128 k-points) on 16 vCPUs (Intel Xeon).", "r²SCAN relaxation, 3 runs (2 atoms, 4 steps): from 4 s (11×11×11 k-mesh) to 5 s (20×20×20 k-mesh) on 4 vCPUs (AMD EPYC), summing to 14 s.", "r²SCAN relaxation (64 atoms, 54 k-points, spin-polarised, 7 steps): 4.7 min on 16 vCPUs (AMD EPYC).", "The learned potential PET-OMat, relaxations of the shaken end members, with the choice of their supercell (64 atoms): 17 s on 4 vCPUs (AMD EPYC).", "icet and the learned potential PET-OMat, search for a special quasirandom structure, and its relaxation to start DFT from (64 atoms): 28 s on 4 vCPUs (AMD EPYC).", "Together these used 4.6 vCPU-hours.", "Its runs, timed or not, include those on its pure end members."]}}